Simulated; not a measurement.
{"property": "hyperfine couplings of a paramagnetic defect, as ESR and ENDOR would see them", "host": "monoclinic HfO₂", "formula": "HfO2", "defect": "Ba on a site of Hf next to an interstitial Li", "symbol": "Ba_Hf–Li_i", "charge": 0, "spin_S": "1/2", "method": "Every coupling is calculated by DFT, and not measured, in the plane-wave PAW program VASP 6.6.1 (a patched build), with the tensors as in Szász, Hornos, Marsman and Gali (Phys. Rev. B 88, 075202). Each is under its method's name: the screened hybrid HSE06; DD-PBE0, an unscreened hybrid with a share of 1/ε∞ = 0.22 of exact exchange (with ε∞ from r²SCAN in our DFT code); the meta-GGA r²SCAN; or the GGA PBEsol. With less exact exchange a trapped carrier tends to spread further. The cell has 144 sites, on r²SCAN's lattice from our DFT code, with the Γ point alone, a cutoff of 435 eV and the PAW files Ba_sv, Hf_sv, Li_sv_GW and O. The starting structure and the spin came from an earlier search over sites, shapes and spins, in r²SCAN and HSE06 in our DFT code. HSE06 relaxed it at that spin, aiming at forces under 0.05 eV/Å. Each method was then made self-consistent at that one structure and spin, from HSE06's orbitals. The contact term includes VASP's perturbative term for the core's polarisation at O, which VASP finds with a GGA's potential in every method. It leaves out the frozen core's polarisation at Ba and Hf. No quadrupole coupling is given for Hf, as the field gradient there depends too much on the PAW file or on spin–orbit coupling. The calculation is scalar-relativistic, with no spin–orbit coupling, and so has no g shift and no orbital term. It has no vibrations either. Nuclear spins, moments and abundances are from EasySpin's table, after Stone (IAEA INDC(NDS)-0658 and 0650).", "lab_check": "For nuclei other than transition-metal guests' own, the method passed its check against 73 measured couplings of 45 centres: HSE06's median error in a coupling's size was 7%, with 65 within 30%. DD-PBE0's was 7%, r²SCAN's 10% and PBEsol's 19%. HSE06's median error in 16 measured quadrupole couplings' sizes was 8%, and 58 of 71 centres had the point group of their source's model. Signs weren't checked, and many of the measured values were read from abstracts or from others' tables. Another 8 measured centres have no finished calculation.", "known_error": "In tests in HSE06 on a few centres, the largest coupling of the atom with the most spin changed by up to 7% in a cell twice as large (5 centres, in SiC, AlN, Si₃N₄ and HfO₂), by up to 3% with a higher cutoff and finer grids (9 centres), and by under 1% when relaxed further (10). In the first two of those tests, weaker couplings changed by up to 11% and 6%. All of those were at the Γ point. For five more centres in smaller cells of InGaZnO₄, In₂O₃ and ZnO, three of them at a mean-value point, the higher cutoff and finer grids changed none by over 4%. In narrower gaps the spin reaches further, and the errors are larger: for Se⁺ in Si, in PBEsol, 512 sites on a mesh changed the nearest Si's coupling by about 20%, and a weaker one by over a factor of two. Each PAW file was tested on a few small radicals or free ions, against all-electron X2C in PySCF in the same functional, with the coupling's operator by our own code. Each isotope below has VASP's error in a for the worst test with s-like spin, and for the worst with pure p or d spin, whose a comes from polarisation alone, where there was such a test. Those errors are percentages of the all-electron HSE06 value, and a positive one lies on the side away from zero. With p or d spin, much of r²SCAN's and PBEsol's difference from HSE06 in a is this error in the core's treatment, so b and the atoms' spins compare the functionals more fairly. The field gradients weren't tested in that way. Quadrupole couplings of B, Zn, Ga, Ge and In may be somewhat off. Searching 61 defects again, with three times the random moves, found a lower state at 7 of their 183 stable charges (4%).", "definitions": "Couplings are for H = S·A·I, with the state's whole spin S, and include the sign of the isotope's magnetic moment. The isotropic part a is the contact term. The axial part b is half of the dipolar principal value of largest size, so an axial tensor has a + 2b along its axis and a − b across it. At g = 2, 28.0 MHz splits a line by 1 mT. Vzz is the electric field gradient's principal value of largest size, and η is |Vxx − Vyy|/|Vzz|. In the methods other than HSE06, b and Vzz are from the principal values whose axes lie nearest to HSE06's. An atom's spin is the net spin, in electrons, of all the space that is nearer to it than to any other atom, so a vacancy's is shared among its neighbours. The parts by angular momentum are those within its PAW sphere, which misses much of a diffuse orbital and can take in some of a neighbour's. Places are in Å from the defect's middle. They and the axes are in the Cartesian frame of the primitive cell below. A small v is a vacancy.", "notes": ["In the search this charge was never the lowest, at any Fermi level in the gap, so it would be seen only out of equilibrium, as after light or irradiation.", "The quadrupole coupling of Li may be somewhat too large. "], "structure_in_HSE06": {"in_words": "One Li lies between the sites, with 4 O at 1.82 to 1.96 Å and 3 Hf at 2.63 to 2.72 Å. One Ba lies 0.45 Å from a 7-fold site of Hf, with 8 O at 2.37 to 3.21 Å. Those two atoms are 3.71 Å apart.", "atoms_as_element_x_y_z_spin": ["Li 0.82 -1.40 0.89 0.00", "Ba -0.82 1.40 -0.89 0.01", "O 0.09 -0.30 2.14 0.00", "O -0.37 -2.79 1.10 0.00", "O 1.25 0.20 -0.15 0.36", "O 2.40 -2.32 0.16 0.00", "O 0.01 3.53 -1.52 0.00", "O 1.93 -2.44 2.75 0.00", "O -2.03 -0.03 -2.42 0.00", "O -0.32 2.31 1.44 0.00", "O -2.42 -0.07 0.49 0.00", "O -0.03 -1.97 -1.50 0.01", "Hf 1.81 -1.13 -1.53 -0.01", "O -2.36 2.79 -2.55 0.00", "Hf 1.29 -4.02 1.42 0.00", "Hf -1.71 -1.39 1.90 0.00", "O -2.80 2.84 0.32 0.00", "Hf 1.36 1.32 1.61 -0.01", "O 3.16 0.27 0.64 0.60", "Hf 3.60 -1.40 1.88 0.00"]}, "spin_on_all_atoms_by_element": {"HSE06": {"Ba": 0.01, "Hf": -0.03, "Li": 0.0, "O": 1.02}, "DD-PBE0": {"Ba": 0.01, "Hf": -0.03, "Li": 0.0, "O": 1.02}, "r²SCAN": {"Ba": 0.01, "Hf": -0.02, "Li": 0.0, "O": 1.01}, "PBEsol": {"Ba": 0.02, "Hf": -0.01, "Li": 0.0, "O": 1.0}}, "isotopes": {"¹³⁷Ba": {"I": "3/2", "γ/2π_MHz/T": 4.763, "Q_barn": 0.245, "natural_abundance_percent": 11.232, "tests_on_radicals": {"with s-like spin": {"all_electron_a_in_HSE06_MHz": 1901, "VASP's_error_percent": {"HSE06": 4, "r²SCAN": -5, "PBEsol": 5}}, "VASP's_error_in_b_in_HSE06_percent": 4}}, "⁷Li": {"I": "3/2", "γ/2π_MHz/T": 16.548, "Q_barn": -0.04, "natural_abundance_percent": 92.41, "tests_on_radicals": {"with s-like spin": {"all_electron_a_in_HSE06_MHz": 385, "VASP's_error_percent": {"HSE06": -5, "r²SCAN": -7, "PBEsol": -4}}}}, "¹⁷O": {"I": "5/2", "γ/2π_MHz/T": -5.774, "Q_barn": -0.0256, "natural_abundance_percent": 0.038, "tests_on_radicals": {"with s-like spin": {"all_electron_a_in_HSE06_MHz": -275, "VASP's_error_percent": {"HSE06": 3, "r²SCAN": 15, "PBEsol": 6}}, "with pure p spin": {"all_electron_a_in_HSE06_MHz": -58.8, "VASP's_error_percent": {"HSE06": 5, "r²SCAN": 69, "PBEsol": 19}}, "VASP's_error_in_b_in_HSE06_percent": 2}}, "¹⁷⁷Hf": {"I": "7/2", "γ/2π_MHz/T": 1.728, "Q_barn": 3.37, "natural_abundance_percent": 18.6, "tests_on_radicals": {"with pure d spin": "none", "with s-like spin": {"all_electron_a_in_HSE06_MHz": 511, "VASP's_error_percent": {"HSE06": 10, "r²SCAN": 10, "PBEsol": 12}}, "VASP's_error_in_b_in_HSE06_percent": -7}}}, "about_the_shells": "No symmetry was imposed on the runs. The approximate point group has those of the crystal's operations that keep the nearby atoms within 0.07 Å (0.2 Å in a flexible network, if its bonds match), and the main spins and their couplings within 15%, in HSE06 or on a mesh if one was run. Spins and tensors are averaged over it, since the supercell and its k-point often have less symmetry than the defect. Where they split like nuclei by more than that, the group found is too low. A shell is the nuclei of one element that lie about as far from the defect's middle and whose principal values match within about 5% of the largest, by symmetry or by chance. Its values are their mean, and its place, neighbours and axis are those of one of them. Only the defect's own atoms, those with the most spin and the most strongly coupled are given, and none that lies nearly as close to the defect's image in the next cell. The values are for one frozen structure, whose spin can be gathered on fewer atoms than ESR finds. A real centre that hops or tunnels between like distortions shows their average, and one on another of the host's sites may differ.", "approximate_point_group": "C1", "shells": [{"nucleus": "¹³⁷Ba", "count": 1, "role": "the defect's own", "place_Å": "-0.82 1.40 -0.89", "from_the_nearest_atom_with_the_most_spin_Å": 4.41, "neighbours": "8 O at 2.37 to 3.21 Å", "spin_on_each_atom": {"HSE06": 0.013, "DD-PBE0": 0.013, "r²SCAN": 0.015, "PBEsol": 0.017}, "spin_in_its_sphere_in_HSE06": {"s": 0.001, "p": 0.009, "d": 0.004}, "isotropic_a_MHz": {"HSE06": 47.5, "DD-PBE0": 48.0, "r²SCAN": 53.2, "PBEsol": 45.2}, "axial_b_MHz": {"HSE06": 16.8, "DD-PBE0": 17.2, "r²SCAN": 18.9, "PBEsol": 21.6}, "principal_values_in_HSE06_MHz": [81.1, 30.9, 30.6], "axis_of_b_in_HSE06": "0.70 -0.63 0.33", "quadrupole_coupling_eQVzz/h_MHz": {"HSE06": -109, "DD-PBE0": -110, "r²SCAN": -112, "PBEsol": -110}, "η_in_HSE06": 0.86}, {"nucleus": "⁷Li", "count": 1, "role": "the defect's own", "place_Å": "0.82 -1.40 0.89", "from_the_nearest_atom_with_the_most_spin_Å": 2.88, "neighbours": "4 O at 1.82 to 1.96 Å and 3 Hf at 2.63 to 2.72 Å", "spin_on_each_atom": {"HSE06": -0.003, "DD-PBE0": -0.003, "r²SCAN": -0.003, "PBEsol": -0.002}, "isotropic_a_MHz": {"HSE06": -1.53, "DD-PBE0": -1.48, "PBEsol": -1.31}, "axial_b_MHz": {"HSE06": 1.59, "DD-PBE0": 1.59, "r²SCAN": 1.56, "PBEsol": 1.5}, "principal_values_in_HSE06_MHz": [-3.66, -2.59, 1.65], "axis_of_b_in_HSE06": "0.44 0.79 -0.42", "quadrupole_coupling_eQVzz/h_MHz": {"HSE06": -0.26, "DD-PBE0": -0.26, "r²SCAN": -0.26, "PBEsol": -0.25}, "η_in_HSE06": 0.48}, {"nucleus": "¹⁷O", "count": 1, "role": "the one with the most spin in HSE06", "place_Å": "3.16 0.27 0.64", "neighbours": "1 O at 2.06 Å and 3 Hf at 2.13 to 2.30 Å", "spin_on_each_atom": {"HSE06": 0.6, "DD-PBE0": 0.593, "r²SCAN": 0.57, "PBEsol": 0.52}, "spin_in_its_sphere_in_HSE06": {"s": 0.014, "p": 0.515}, "isotropic_a_MHz": {"HSE06": -78.1, "DD-PBE0": -74.6, "r²SCAN": -108, "PBEsol": -55.2}, "core's_part_of_a_in_HSE06_MHz": 85.0, "axial_b_MHz": {"HSE06": -98.8, "DD-PBE0": -97.7, "r²SCAN": -94.5, "PBEsol": -83.7}, "principal_values_in_HSE06_MHz": [-276, 21.5, 19.8], "axis_of_b_in_HSE06": "0.86 0.20 0.47", "quadrupole_coupling_eQVzz/h_MHz": {"HSE06": -8.83, "DD-PBE0": -8.7, "r²SCAN": -8.14, "PBEsol": -7.02}, "η_in_HSE06": 0.16}, {"nucleus": "¹⁷O", "count": 1, "place_Å": "1.25 0.20 -0.15", "from_the_nearest_atom_with_the_most_spin_Å": 2.06, "neighbours": "1 Li at 1.96 Å, 2 Hf at 2.00 to 2.09 Å, 1 O at 2.06 Å and 1 Ba at 2.51 Å", "spin_on_each_atom": {"HSE06": 0.358, "DD-PBE0": 0.36, "r²SCAN": 0.357, "PBEsol": 0.353}, "spin_in_its_sphere_in_HSE06": {"s": 0.011, "p": 0.312}, "isotropic_a_MHz": {"HSE06": -69.7, "DD-PBE0": -66.7, "r²SCAN": -83.2, "PBEsol": -49.7}, "core's_part_of_a_in_HSE06_MHz": 52.1, "axial_b_MHz": {"HSE06": -61.1, "DD-PBE0": -61.2, "r²SCAN": -60.7, "PBEsol": -57.4}, "principal_values_in_HSE06_MHz": [-192, -9.23, -7.95], "axis_of_b_in_HSE06": "0.95 -0.03 0.31", "quadrupole_coupling_eQVzz/h_MHz": {"HSE06": -4.78, "DD-PBE0": -4.8, "r²SCAN": -4.65, "PBEsol": -4.54}, "η_in_HSE06": 0.35}, {"nucleus": "¹⁷⁷Hf", "count": 1, "place_Å": "1.36 1.32 1.61", "from_the_nearest_atom_with_the_most_spin_Å": 2.3, "neighbours": "7 O at 1.96 to 2.30 Å", "spin_on_each_atom": {"HSE06": -0.012, "DD-PBE0": -0.012, "r²SCAN": -0.011, "PBEsol": -0.009}, "spin_in_its_sphere_in_HSE06": {"p": -0.001, "d": -0.011}, "isotropic_a_MHz": {"HSE06": -16.7, "DD-PBE0": -16.1, "r²SCAN": -15.3, "PBEsol": -12.7}, "axial_b_MHz": {"HSE06": -0.68, "DD-PBE0": -0.66, "r²SCAN": -0.65, "PBEsol": -0.46}, "principal_values_in_HSE06_MHz": [-18.1, -16.5, -15.5], "axis_of_b_in_HSE06": "-0.53 0.70 0.49"}, {"nucleus": "¹⁷O", "count": 1, "place_Å": "5.26 -0.25 2.13", "from_the_nearest_atom_with_the_most_spin_Å": 2.63, "neighbours": "3 Hf at 2.04 to 2.12 Å", "spin_on_each_atom": {"HSE06": 0.025, "DD-PBE0": 0.026, "r²SCAN": 0.031, "PBEsol": 0.037}, "spin_in_its_sphere_in_HSE06": {"s": 0.001, "p": 0.022}, "isotropic_a_MHz": {"HSE06": -7.26, "DD-PBE0": -7.05, "r²SCAN": -8.79, "PBEsol": -5.54}, "core's_part_of_a_in_HSE06_MHz": 3.7, "axial_b_MHz": {"HSE06": -4.72, "DD-PBE0": -4.8, "r²SCAN": -5.58, "PBEsol": -6.14}, "principal_values_in_HSE06_MHz": [-16.7, -2.62, -2.46], "axis_of_b_in_HSE06": "0.76 -0.39 0.51", "quadrupole_coupling_eQVzz/h_MHz": {"HSE06": -0.72, "DD-PBE0": -0.69, "r²SCAN": -0.56, "PBEsol": -0.5}, "η_in_HSE06": 0.62}, {"nucleus": "¹⁷⁷Hf", "count": 1, "place_Å": "3.60 -1.40 1.88", "from_the_nearest_atom_with_the_most_spin_Å": 2.13, "neighbours": "7 O at 2.00 to 2.35 Å", "spin_on_each_atom": {"HSE06": -0.003, "DD-PBE0": -0.003, "r²SCAN": -0.003, "PBEsol": -0.001}, "spin_in_its_sphere_in_HSE06": {"d": -0.003}, "isotropic_a_MHz": {"HSE06": -13.0, "DD-PBE0": -12.7, "r²SCAN": -14.2, "PBEsol": -12.0}, "axial_b_MHz": {"HSE06": 0.58, "DD-PBE0": 0.58, "r²SCAN": 0.49, "PBEsol": 0.48}, "principal_values_in_HSE06_MHz": [-14.0, -13.2, -11.8], "axis_of_b_in_HSE06": "0.42 0.83 -0.36"}, {"nucleus": "¹⁷⁷Hf", "count": 1, "place_Å": "3.95 1.70 -0.78", "from_the_nearest_atom_with_the_most_spin_Å": 2.17, "neighbours": "7 O at 2.02 to 2.22 Å", "spin_on_each_atom": {"HSE06": -0.006, "DD-PBE0": -0.005, "r²SCAN": -0.006, "PBEsol": -0.004}, "spin_in_its_sphere_in_HSE06": {"p": -0.001, "d": -0.005}, "isotropic_a_MHz": {"HSE06": -10.9, "DD-PBE0": -10.6, "r²SCAN": -11.3, "PBEsol": -9.67}, "axial_b_MHz": {"HSE06": -0.59, "DD-PBE0": -0.56, "r²SCAN": -0.59, "PBEsol": -0.45}, "principal_values_in_HSE06_MHz": [-12.1, -10.4, -10.3], "axis_of_b_in_HSE06": "0.48 0.74 -0.48"}], "agreement_between_methods": {"about": "Each is against HSE06. The overlap is 1 − Σ|s − s′|/Σ(|s| + |s′|) over all atoms, and is 1 where their spins are the same. The counts and the mean are over the shells above that have a principal value of 5 MHz or more in HSE06, and the mean is of the changes' sizes, in the principal value whose axis lies nearest to that of HSE06's largest. DD-PBE0 has nearly HSE06's share of exact exchange in this host, so their agreement is little test.", "DD-PBE0": {"overlap_of_the_atoms'_spins": 0.99, "shells_with_the_same_sign_of_a": "7 of 7", "same_strongest_shell": true, "mean_change_in_the_largest_principal_value_percent": 2}, "r²SCAN": {"overlap_of_the_atoms'_spins": 0.97, "shells_with_the_same_sign_of_a": "7 of 7", "same_strongest_shell": true, "mean_change_in_the_largest_principal_value_percent": 9}, "PBEsol": {"overlap_of_the_atoms'_spins": 0.92, "shells_with_the_same_sign_of_a": "7 of 7", "same_strongest_shell": true, "mean_change_in_the_largest_principal_value_percent": 14}}, "host_crystal": {"space_group": "P2_1/c", "primitive_cell_Å": ["5.1136 0.0000 -0.0068", "0.0000 5.1816 0.0000", "-0.8647 0.0000 5.2237"], "supercell_matrix": [[-1, 2, -1], [1, 2, 1], [2, -1, -1]], "nearest_image_Å": 12.4}, "run_times": ["a rough start in PBEsol or PBEsol+U, an HSE06 relaxation, and the couplings in HSE06 and then in the three other methods, in VASP (145 atoms): 17,543 s on 16 vCPUs (AMD EPYC)."]}